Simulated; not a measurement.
{"formula": "C11H13CuN5O4", "space_group": "P-1", "property": "relaxed structure and formation energy", "method": {"name": "r²SCAN+rVV10", "program": "dft", "known_error": "On molecular and organic crystals with hydrogen in our tests, none with a Hubbard U, it put 14 formation energies 0.1 eV per atom below their measured enthalpies, and made volumes 5% too small, on average. Its competing phases and elements may have used any of our builds. Put on one zero, their energies agreed within 0.13 meV per atom in nine of ten, but about one magnetic run in fifty ended in another state."}, "notes": ["The hull is built from a list of measured and predicted phases of these elements, in the same method. Most of those were relaxed by a learned potential and then loosely by DFT, which in a few left the potential's cell as it was.", "In our tests the cohesive energies of 22 transition metals missed by 0.4 eV per atom on average, and a compound carries its elements' errors in proportion.", "The formation energy leaves out zero-point energy, which matters with so much hydrogen, and in our tests those of compounds rich in N–H bonds lay 0.06 to 0.19 eV per atom below their measured enthalpies.", "An organic compound can lie far above the hull and still keep, since its bonds change only over high barriers.", "The groups are judged by their atoms' distances, and leave out bonds to metals.", "A label such as C1 counts that element's sites, in the structure's order.", "The formation energy is relative to fcc Cu, graphite, O₂ molecules, N₂ molecules and H₂ molecules.", "Our list of phases has no other structure of this formula, so none was compared.", "r²SCAN binds monovalent Cu in oxides too weakly against divalent Cu and the metal, by about 0.1 eV for each Cu atom in our test against measurement. So it makes Cu₂O unstable against CuO and Cu, though the real one is stable.", "Without a U, the gap in r²SCAN+rVV10 of a compound with moments on an open d shell can be several times too narrow.", "r²SCAN+rVV10 can choose the wrong magnetic order, or give one to a crystal that really has none."], "values": {"formation_energy_eV_per_atom": -0.32, "energy_above_hull_meV_per_atom": 170, "cohesive_energy_eV_per_atom": 4.87, "band_gap_eV": 1.57, "gap_is_direct": false, "least_direct_gap_eV": 1.59, "density_g_per_cm3": 1.84, "volume_Å3_per_atom": 9.11, "magnetic_order": "antiferromagnetic", "kind_of_order_is_decided_in_this_method": true, "net_moment_μB_per_formula_unit": 0.0, "covalent_groups_of_non_metals_per_formula_unit": {"C6H7N5": 1, "C5H6O4": 1}, "dimensions_of_bonding": 1, "is_polar": false, "nearest_neighbours_Å": {"N–H": 1.02, "C–H": 1.08, "C–O": 1.26, "C–N": 1.32, "Cu–O": 1.96}, "neighbours": {"Cu": "4 O (1 at 1.96, 2 at 1.97 and 1 at 1.98 Å), 1 N at 2.20 Å and 1 Cu at 2.60 Å [CuO₄N square pyramid]", "C1 and C8": "1 H at 1.08 Å and 2 N at 1.32 to 1.36 Å (N–C–N 113 to 128°)", "C2 and C6": "2 N at 1.33 to 1.37 Å and 1 C at 1.40 to 1.41 Å", "C3": "3 H at 1.09 Å and 1 N at 1.45 Å", "C4": "1 N at 1.38 Å and 2 C at 1.40 and 1.41 Å", "C5 and C7": "2 O at 1.26 to 1.27 Å (125 to 126° apart) and 1 C at 1.51 Å", "C9, C10 and C11": "2 H at 1.09 to 1.10 Å (106 to 110° apart) and 2 C at 1.51 to 1.53 Å (C–C–C 108 to 114°)", "O1, O2, O3 and O4": "1 C at 1.26 to 1.27 Å and 1 Cu at 1.96 to 1.98 Å (C–O–Cu 120 to 125°)", "N1": "2 C at 1.32 and 1.38 Å (105° apart) and 1 Cu at 2.20 Å", "N2": "3 C (1 at 1.36, 1 at 1.37 and 1 at 1.45 Å)", "N3 and N5": "2 C at 1.33 to 1.35 Å (111 to 120° apart)", "N4": "2 H at 1.02 and 1.03 Å (120° apart) and 1 C at 1.33 Å", "H1, H2, H3, H4, H5, H7, H8, H9, H11, H12 and H13": "1 C at 1.08 to 1.10 Å", "H6": "1 N at 1.02 Å, facing 1 O at 1.81 Å (N–H···O 173°)", "H10": "1 N at 1.03 Å, facing 1 N at 2.00 Å (N–H···N 177°)"}, "lowest_mixture_of_other_formulas": [{"formula": "NH4CH2O2N", "space_group": "Ibam", "share_of_atoms": 0.647, "formation_energy_eV_per_atom": -0.731, "structure_is_from": "the Materials Project"}, {"formula": "C", "share_of_atoms": 0.25}, {"formula": "C3H6N6", "space_group": "P2_1/c", "share_of_atoms": 0.073, "formation_energy_eV_per_atom": -0.23}, {"formula": "Cu", "share_of_atoms": 0.029}], "energy_above_that_mixture_meV_per_atom": 170}, "structure": {"cell": {"a": 7.845, "b": 8.466, "c": 10.969, "alpha": 69.05, "beta": 76.42, "gamma": 66.3}, "sites": [["Cu", "2i", 0.0003, 0.361, 0.1015], ["C", "2i", 0.0883, 0.9777, 0.7388], ["C", "2i", 0.1083, 0.8256, 0.4032], ["C", "2i", 0.13, 0.2797, 0.6309], ["C", "2i", 0.1423, 0.9879, 0.3523], ["C", "2i", 0.2137, 0.5722, 0.0981], ["C", "2i", 0.2884, 0.9954, 0.4025], ["C", "2i", 0.2931, 0.3085, 0.8934], ["C", "2i", 0.3313, 0.6998, 0.5337], ["C", "2i", 0.3507, 0.5984, 0.1584], ["C", "2i", 0.3671, 0.7844, 0.1004], ["C", "2i", 0.4832, 0.1999, 0.8409], ["O", "2i", 0.1584, 0.441, 0.1641], ["O", "2i", 0.1657, 0.6772, 0.9875], ["O", "2i", 0.224, 0.4722, 0.8278], ["O", "2i", 0.2229, 0.2302, 0.0027], ["N", "2i", 0.0172, 0.1099, 0.2624], ["N", "2i", 0.04, 0.1492, 0.6562], ["N", "2i", 0.1997, 0.6761, 0.4922], ["N", "2i", 0.3435, 0.1375, 0.363], ["N", "2i", 0.3789, 0.8468, 0.4957], ["H", "2i", 0.1306, 0.3557, 0.5274], ["H", "2i", 0.0569, 0.3739, 0.6886], ["H", "2i", 0.2014, 0.9222, 0.7992], ["H", "2i", 0.2331, 0.8883, 0.1165], ["H", "2i", 0.2742, 0.2075, 0.6538], ["H", "2i", 0.2743, 0.2525, 0.2959], ["H", "2i", 0.3111, 0.5679, 0.2646], ["H", "2i", 0.4093, 0.5863, 0.609], ["H", "2i", 0.401, 0.814, -0.0061], ["H", "2i", 0.4401, 0.1383, 0.4114], ["H", "2i", 0.4862, 0.4926, 0.1453], ["H", "2i", 0.497, 0.0583, 0.8694], ["H", "2i", 0.5005, 0.2524, 0.734]], "relaxed_in": "r²SCAN+rVV10", "before_relaxation": {"source": "a measured one from the Crystallography Open Database", "space_group": "P-1", "cell": {"a": 7.87, "b": 8.518, "c": 11.262, "alpha": 69.15, "beta": 77.22, "gamma": 66}, "sites": [["Cu", "2i", 0.0044, 0.3571, 0.1017], ["C", "2i", 0.0833, 0.9776, 0.7449], ["C", "2i", 0.1029, 0.831, 0.4019], ["C", "2i", 0.1331, 0.2737, 0.6365], ["C", "2i", 0.1411, 0.9884, 0.3506], ["C", "2i", 0.2119, 0.5713, 0.097], ["C", "2i", 0.2851, 0.9961, 0.402], ["C", "2i", 0.2922, 0.3116, 0.8962], ["C", "2i", 0.3196, 0.7073, 0.5362], ["C", "2i", 0.3497, 0.5981, 0.1553], ["C", "2i", 0.3659, 0.7829, 0.0984], ["C", "2i", 0.4823, 0.2022, 0.8457], ["O", "2i", 0.1603, 0.4401, 0.1602], ["O", "2i", 0.1597, 0.676, 0.9902], ["O", "2i", 0.2203, 0.4736, 0.8331], ["O", "2i", 0.2261, 0.2341, 0.0025], ["N", "2i", 0.0205, 0.1089, 0.2569], ["N", "2i", 0.041, 0.145, 0.6604], ["N", "2i", 0.1898, 0.6823, 0.4942], ["N", "2i", 0.3417, 0.1362, 0.3621], ["N", "2i", 0.3717, 0.8509, 0.4977], ["H", "2i", 0.0738, 0.3819, 0.5717], ["H", "2i", 0.1234, 0.3018, 0.7137], ["H", "2i", 0.1775, 0.9287, 0.7992], ["H", "2i", 0.2468, 0.8735, 0.114], ["H", "2i", 0.2624, 0.2218, 0.6086], ["H", "2i", 0.2893, 0.2298, 0.3017], ["H", "2i", 0.3134, 0.5782, 0.246], ["H", "2i", 0.3834, 0.6113, 0.6016], ["H", "2i", 0.3943, 0.8072, 0.0067], ["H", "2i", 0.4305, 0.1327, 0.3969], ["H", "2i", 0.4718, 0.5076, 0.1454], ["H", "2i", 0.4944, 0.0771, 0.8697], ["H", "2i", 0.4962, 0.247, 0.7533]]}}, "measured": ["Measured at 100 K: a = 7.870 Å, b = 8.518 Å, c = 11.262 Å, α = 69.15°, β = 77.22° and γ = 66.00° (Crystal Growth & Design, 2012; COD 4506340). The relaxed volume is 3.5% smaller. In the measured cell, the relaxed fractional coordinates put every atom but H within 0.10 Å of its measured place, and every H within 0.65 Å. A measured place of H is often rough, above all where it was found with X-rays, which hardly see H and put it too near the atom that it is bonded to."], "notes_on_the_results": {"notes": ["DFT reaches this structure both by itself and after a learned potential has taken the relaxation's first steps. No distortion of lower symmetry was looked for, except any that an order of spins or orbitals brings, so the crystal may be unstable against one.", "The strongest bonds, judged by their lengths, form chains, and the shortest contact between those is N–H at 2.00 Å. Between atoms other than H it is N–N at 3.02 Å.", "The band gap is indirect, from a point near k = (−0.24, 0.23, 0.53) to the zone-boundary point k = (0.5, 0.5, 0.5). The least direct gap lies at the zone-boundary point k = (0.5, 0.5, 0). Here k is in the reciprocal axes of the conventional cell."]}, "run_times": {"relaxation_and_ground_state": ["The learned potential PET-MAD, first guess at the structure, which DFT may not use (68 atoms): 75 s on 4 vCPUs (AMD EPYC).", "r²SCAN+rVV10 single point, 26 runs: from 7 s (68 atoms, 12 k-points, light settings) to 25 s (136 atoms, 9 k-points, spin-polarised, light settings) on 16 vCPUs (AMD EPYC), summing to 7.6 min.", "r²SCAN+rVV10 relaxation, 6 runs (68 atoms, spin-polarised): from 34 s (32 k-points, 2 steps) to 2.2 min (32 k-points, 14 steps) on 16 vCPUs (AMD EPYC), summing to 8.2 min.", "r²SCAN+rVV10 single point with band energies, 2 runs (68 atoms, 80 k-points, spin-polarised): 2.8 min (bands at 59 k-points) and 3.4 min (bands at 95 k-points) on 16 vCPUs (AMD EPYC).", "Together these used 6.0 vCPU-hours."]}}